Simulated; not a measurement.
{"formula": "SnGe7", "space_group": "P-43m", "property": "vacancy", "of": {"defect": "Sn vacancy", "charge": 0}, "method": {"name": "r²SCAN supercell, relaxed in a fixed cell", "program": "dft", "known_error": "In 25 pure metals the vacancy's energy was 0.3 eV from the measured one on average and up to 1.1 eV off; no alloy or metallic compound was checked, and of magnetic compounds only two oxides, whose O vacancies were 0.3 and 0.9 eV too high."}, "notes": ["The values leave out spin–orbit coupling.", "The remaining notes are on the crystal's structure and ground state.", "r²SCAN puts grey tin, the reference for Sn, about 0.1 eV per atom too far below white tin, the metal (against the real difference in Mehl et al., arXiv:2010.07168). So a metal's formation energy can be about 0.1 eV too high for each Sn atom, as our fit to measured intermetallics also finds, with a wide scatter. That changes its energy above the hull only where elemental Sn is a competing phase."], "caution": "The crystal's structure or ground state is in some doubt; see the notes after the results.", "values": {"formation_energy_with_its_atom_put_in_its_element_eV": null, "element_as": null, "change_of_net_moment_muB": null}, "structure": {"cell": {"a": 5.795}, "sites": [["Sn", "1a", 0, 0, 0], ["Ge", "3c", 0, 0.5, 0.5], ["Ge", "4e", 0.2584, 0.2584, 0.2584]], "relaxed_in": "r²SCAN", "starting_structure": "an ordered model of a disordered alloy, made by putting other elements into a structure from the Materials Project or the Crystallography Open Database and relaxing it with the learned potential PET-OMat"}, "ground_state": {"method": "r²SCAN", "program": "dft", "energy_above_hull_meV_per_atom": 35, "magnetic_order": "none"}, "notes_on_the_results": {"notes": ["Its energy isn't settled. The electrons or holes that it frees crowd the bands of so small a supercell, which can make its energy far too high. In a supercell of 48 atoms that repeats every 10.0 Å, the calculation gave 2.76 eV for the vacancy, against grey Sn (space group Fd-3m). A lone vacancy's energy in this crystal may be very different, so nothing here counts as a value. A learned potential (PET-OMat) gave DFT its first guess.", "The remaining notes are on the crystal's structure and ground state.", "The ground state's bands, in r²SCAN, touch or overlap only slightly, and that functional can close a real gap."]}, "run_times": {"this_property": ["The learned potential PET-OMat, relaxations of a supercell with a vacancy (47 atoms, 1 defect position): 20 s on 16 vCPUs (AMD EPYC).", "r²SCAN relaxation in a fixed cell, 3 runs (18 k-points): from 54 s (48 atoms, 5 steps) to 1.8 min (47 atoms, 10 steps) on 16 vCPUs (AMD EPYC), summing to 4.1 min.", "r²SCAN single point, 2 runs (8 atoms): 9 s (108 k-points) and 88 s (864 k-points) on 4 vCPUs (AMD EPYC).", "r²SCAN single point, 2 runs (47 atoms): 35 s (18 k-points) and 2.3 min (144 k-points) on 16 vCPUs (AMD EPYC).", "Together these used 2.1 vCPU-hours.", "Its runs, timed or not, include those on the perfect crystal, but not any shared ones behind its element's energy."]}}